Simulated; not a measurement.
{"formula": "AgCd2IO6", "space_group": "R3", "property": "refractive index and optical absorption", "method": {"name": "r²SCAN by independent particles, moved to HSE06's gap, without excitons, local fields, phonons or spin–orbit coupling", "program": "dft", "known_error": "In our tests on 54 crystals with direct gaps over 1.2 eV, it missed the refractive index measured below the gap by 3% on average, while Abbe numbers were about a quarter too high, and absorption near the edge was often only half the measured."}, "notes": ["The onsets share the error of HSE06's gap. In our tests on 80 compounds of Cu or Ag, HSE06 missed the measured gap by 0.35 eV on average, and was usually too narrow.", "The remaining notes are on the crystal's structure and ground state.", "r²SCAN puts Cu's and Ag's filled d levels too high, so such a compound's gap is typically 0.8 to 1.5 eV too narrow, and can close."], "caution": "Some of these results are doubtful; see the notes after them.", "values": {"refractive_index_at_long_wavelengths": 2.1, "electronic_permittivity": 4.39, "refractive_index_at_589_nm": 2.2, "birefringence_at_long_wavelengths": 0.028, "birefringence_at_589_nm": 0.001, "abbe_number": null, "onset_of_direct_absorption_at_1_per_μm_eV": 1.76, "onset_above_band_gap_eV": 0.3, "onset_of_direct_absorption_at_10_per_μm_eV": 3.55, "direct_absorption_at_589_nm_per_μm": 1.6, "efficiency_of_an_ideal_solar_cell_0.5_μm_thick_by_direct_absorption_percent": 21.8}, "structure": {"cell": {"a": 5.652, "c": 14.612}, "sites": [["Ag", "3a", 0, 0, 0], ["Cd", "3a", 0, 0, 0.2178], ["Cd", "3a", 0, 0, 0.7369], ["I", "3a", 0, 0, 0.5227], ["O", "9b", 0.0628, 0.3745, 0.119], ["O", "9b", 0.0697, 0.671, 0.2698]], "relaxed_in": "r²SCAN", "starting_structure": "a calculated one from the Alexandria database"}, "ground_state": {"method": "r²SCAN", "program": "dft", "energy_above_hull_meV_per_atom": 5, "magnetic_order": "none"}, "notes_on_the_results": {"notes": ["Every transition is moved up by 1.10 eV, which makes the least direct gap 1.54 eV, as in HSE06. The band gap in HSE06 is 1.46 eV, and without phonons nothing is absorbed between the two.", "The transition across r²SCAN's least direct gap, at Γ, is weak: its Kane energy 2|p|²/m is 0.09 eV, as a mean over polarisations (0.13 across c and 0.00 along c). That is summed over the 2 transitions within about 0.03 eV of the lowest. The first transition at that point whose mean Kane energy is 1 eV or more lies 1.26 eV higher.", "Some polarisation reaches 1 per μm at 1.66 eV, and at 2.02 eV all of them do, a spread of 0.36 eV. By axis, it is first reached at 1.66 eV across c and 2.02 eV along c.", "Up to 9 eV, the mean ε₂, smoothed by 0.1 eV, has peaks of 2.8 at 4.1 eV, 2.1 at 5.8 eV and 3.3 at 8.1 eV.", "Light of 589 nm lies above the direct gap, so the index there is the real part of a complex one, which we haven't tested and which can change fast with the wavelength. The mean index rises by 0.0403 from 656 to 486 nm, for an Abbe number of 29.7, which doesn't count, since the crystal absorbs at or near those wavelengths.", "Sunlight (AM1.5G) offers 30.6 mA/cm² above the band gap of 1.46 eV, of which a film 500 nm thick on a mirror, with no reflection at its front, absorbs 20.6 by direct transitions. With only the radiative loss of a perfect absorber with that gap, a film's efficiency would be 21.8%. That is as uncertain as the absorption near the edge.", "The shift exceeds the gap that it corrects, so the strength of the absorption near the edge is uncertain. If p, d or f levels of I form a band edge, spin–orbit coupling mixes them, which can brighten a weak or forbidden transition, though not one that parity forbids, and can shrink the spread between polarisations.", "Spin–orbit coupling, which is left out, narrows the least direct gap by 0.06 eV, and may move the onsets by as much."]}, "run_times": {"this_property": ["HSE06 single point with band energies (10 atoms, 5×5×5 k-mesh, bands at 4 k-points): 45 s on 16 vCPUs (Intel Xeon).", "r²SCAN single point with independent-particle optics (10 atoms, 320 k-points, 86 bands, k·p interpolation between the k-points): 71 s on 4 vCPUs (Intel Xeon).", "r²SCAN single point with independent-particle optics (10 atoms, 320 k-points, 1 k-point for the optics, 13 empty bands): 37 s on 4 vCPUs (Intel Xeon).", "Together these used 19 vCPU-minutes."]}}